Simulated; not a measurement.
{"formula": "Mn2Pd6Sb", "space_group": "C2/m", "property": "altermagnetism and spin splitting", "method": {"name": "r²SCAN", "program": "dft", "known_error": "Its classing of a given order agreed with a second analysis for all 137 antiferromagnets in our tests, so it is as sure as the calculated order and structure."}, "notes": ["The values leave out spin–orbit coupling.", "The remaining notes are on the crystal's structure and ground state.", "r²SCAN can give a metal moments that are too large, or that the real one lacks, and can choose the wrong order."], "values": {"is_altermagnet": false, "largest_spin_moment_within_a_sphere_μB": 4.11}, "structure": {"cell": {"a": 8.581, "b": 4.102, "c": 8.239, "beta": 104.6}, "sites": [["Mn", "4i", 0.313, 0, 0.7541], ["Pd", "4i", 0.0081, 0, 0.3303], ["Pd", "4i", 0.3378, 0, 0.4471], ["Pd", "4i", 0.3398, 0, 0.1053], ["Sb", "2a", 0, 0, 0]], "relaxed_in": "r²SCAN", "starting_structure": "a calculated one from the Alexandria database"}, "ground_state": {"method": "r²SCAN", "program": "dft", "energy_above_hull_meV_per_atom": 72, "magnetic_order": "antiferromagnetic"}, "notes_on_the_results": {"notes": ["In the calculated order, spins are parallel out to 4.49 Å, and opposed in all of the Mn–Mn pairs at 4.54 Å and in none at 4.76 Å. The real crystal's pattern can be another.", "It isn't an altermagnet, since a translation takes one spin's atoms to the other's, which makes the two spins' bands the same at every k-point. None of the orders that were searched is one."]}}